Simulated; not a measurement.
{"formula": "V2Rh3Pt4", "space_group": "C2/m", "property": "magnetocrystalline anisotropy and orbital moments", "method": {"name": "r²SCAN with spin–orbit coupling, in the projected form, by second variation, summed by tetrahedra, without the spins' canting", "program": "dft", "known_error": "On 20 ferromagnetic metals in our tests, given their measured structures and orders, it had the measured easy direction for 16 and the anisotropy constant within a factor of two for 10, but another order can reverse its sign. r²SCAN has no unique form for spins that can tilt. On 60 random magnets with small cells, in the DFT code but with smearing, older PAW data and coarser k-meshes, the spin–orbit part in its multicollinear form, which we trust less, differed from the projected form's by a median of 21%, and had the other sign for 6."}, "notes": ["With so heavy an element, second variation can be a third off a self-consistent result.", "The anisotropy is for 0 K, and includes the dipolar energy. We haven't tested the orbital moments against measurements.", "An element's sites are numbered as they come in the structure."], "caution": "The crystal's structure or ground state is in some doubt; see the notes after the results.", "structure": {"cell": {"a": 8.647, "b": 3.846, "c": 8.137, "beta": 109.01}, "sites": [["V", "4i", 0.3304, 0, 0.7704], ["Rh", "2a", 0, 0, 0], ["Rh", "4i", 0.3288, 0, 0.4487], ["Pt", "4i", 0.0019, 0, 0.6711], ["Pt", "4i", 0.3319, 0, 0.1081]], "relaxed_in": "r²SCAN", "starting_structure": "a calculated one from the Alexandria database"}, "values": {"anisotropy_constant_MJ_per_m3": 1.3, "anisotropy_energy_meV_per_magnetic_atom": 0.52, "easy_axis": "b", "hard_axis": "[1 0 0.73]", "direction_is_clear_of_the_k_point_error": true, "spin_magnetisation_T": 0.07, "orbital_moments_μB": {"spins along b": {"V": 0.017, "Rh1": 0.006, "Rh2": 0.015, "Pt1": 0.009, "Pt2": 0.024}, "spins along [−0.43 0 1]": {"V": 0.011, "Rh1": 0.014, "Rh2": 0.01, "Pt1": 0.016, "Pt2": 0.02}}}, "ground_state": {"method": "r²SCAN", "program": "dft", "energy_above_hull_meV_per_atom": 40, "magnetic_order": "ferromagnetic", "kind_of_order_is_decided_in_this_method": false}, "notes_on_the_results": {"notes": ["Spin–orbit coupling is added to the collinear state by second variation. In r²SCAN the spin moments within atomic spheres are V 0.75, Rh1 −0.21, Rh2 −0.25, Pt2 −0.07 μB.", "The easiest direction is b. Spins along [−0.43 0 1] cost 0.52 meV per magnetic atom more, and along [1 0 0.73], the hardest, 0.99. The barrier between the first two is K = 1.30 MJ/m³, to within about 0.13 from the k-points and how they are summed.", "In meV per magnetic atom, the energy along [−0.43 0 1] less that along b is made of +0.52 from spin–orbit coupling in second variation with smearing, +0.00 from removing the smearing and +0.00 from the dipolar fields between the atoms (without a sample's shape). Half the change in each element's spin–orbit energy is V +0.02, Rh −0.42, Pt +0.81. That splits what two elements cause together equally between them, and would add up to the first part if second order were exact.", "Orbital moments are means over a site's atoms, projected on orthogonalised (Löwdin) atomic orbitals, in second variation, and positive where parallel to the atom's spin.", "The anisotropy field 2|K|/M would be 44.1 T and the hardness 17.23, but no field, magnetic hardness or energy product is given as a value where μ₀M is under 0.2 T.", "The dipolar part is summed over the spin density of the run without spin–orbit coupling. It leaves out each atom's field on itself, taking an atom to be all the points that lie nearest to it.", "In its projected form, r²SCAN sees the spin density only along the direction that is being tested, so a tilt of the spins away from that direction has no exchange field. Symmetry lets the spins cant when they lie along some of these directions. The projected form leaves out the energy of that canting, which can exceed the whole anisotropy, and reverse its sign.", "The finest k-mesh has 2,400 points. The directions' energies are summed on it by tetrahedra, which have no smearing but converge more slowly with the k-mesh. The density, the spin and orbital moments and the elements' shares have a Gaussian smearing of 0.1 eV. The PAW data and the cutoff, of 627 eV, are the defaults of the DFT code.", "The remaining notes are on the crystal's structure and ground state.", "The magnetic order is undecided, since the lowest states are too close to rank with confidence. DFT often gives a metal weak moments that the real one lacks, so this one's may not be real."]}, "run_times": {"this_property": ["r²SCAN single point (9 atoms, 300 k-points, spin-polarised): 45 s on 8 vCPUs (Intel Xeon).", "NumPy and SciPy, dipolar sum over the spin density: 6 s on 8 vCPUs (Intel Xeon).", "r²SCAN single point with force-theorem magnetic anisotropy, continued from the converged state (9 atoms, 300 k-points, 2,400-point k-mesh for the non-self-consistent bands, spin-polarised): 8.4 min on 8 vCPUs (Intel Xeon).", "Together these used 74 vCPU-minutes."]}}